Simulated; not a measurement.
{"formula": "Ni3CdN", "space_group": "Pm-3m", "property": "electron–phonon coupling and superconductivity", "method": {"name": "Harmonic phonons and their coupling to the electrons by linear response in r²SCAN, without spin–orbit coupling, and then the isotropic Eliashberg equations, with an assumed μ* of 0.13, the conventional value (arXiv:cond-mat/9604124), which we take at the phonons' root mean square energy", "program": "dft", "known_error": "In our tests on 39 superconductors it gave 0.3 to 5.5 times the measured transition temperature, and typically 1.3 times, on 20 its λ was typically 1.5 times the value inferred from experiment, and a few metals that hardly superconduct, or don't, got transitions of up to 12 K."}, "notes": ["The mesh of phonons stands for a supercell 13 Å wide. The electrons' smearing of 0.4 eV, with which the phonons were calculated, can hide a weak charge-density wave. For the sums over the Fermi surface, the phonons and their coupling were interpolated onto a much denser mesh.", "In our test, V and two compounds of Ni got three to five times their measured transitions, and other crystals that are rich in V, Cr or Ni may too.", "Our own script gets the gap at 0 K, which is Δ and not 2Δ, from the isotropic transition by Mitrović's fit, the coherence length from that gap, and the penetration depth from λ and the plasma energy, as means over directions for a crystal without defects."], "caution": "Some of these results are doubtful; see the notes after them.", "structure": {"cell": {"a": 3.817}, "sites": [["Ni", "3c", 0, 0.5, 0.5], ["Cd", "1a", 0, 0, 0], ["N", "1b", 0.5, 0.5, 0.5]], "relaxed_in": "r²SCAN", "starting_structure": "a measured one from the Crystallography Open Database"}, "values": {"electron_phonon_coupling_lambda": 0.76, "lambda_by_the_element_that_moves": {"Ni": 0.43, "Cd": 0.27, "N": 0.06}, "three_lowest_branches_share_of_lambda_percent": 51, "most_strongly_coupled_share_of_the_zone_that_gives_half_of_lambda_percent": 27, "superconducting_temperature_K": 5.4, "superconducting_temperature_at_other_mu_star_K": {"0.10": 7.0, "0.16": 4.0}, "superconducting_temperature_anisotropic_K": 6.9, "superconducting_temperature_by_mcmillans_formula_K": 5.9, "superconducting_temperature_by_allen_and_dynes_formula_K": 6.2, "superconducting_gap_meV": 0.84, "gap_spread_percent": 120, "london_penetration_depth_nm": 74, "coherence_length_nm": 47, "sommerfeld_coefficient_with_phonon_enhancement_mJ_per_K2_per_mol_of_formula_units": 9.9, "states_of_both_spins_at_fermi_level_per_eV_per_atom": 0.48, "plasma_energy_eV": 3.5, "root_mean_square_fermi_speed_1e6_m_per_s": 0.33, "coupling_weighted_logarithmic_mean_phonon_energy_meV": 15, "coupling_weighted_root_mean_square_phonon_energy_meV": 24, "lambda_times_mean_square_phonon_energy_meV2": 450, "phonon_energy_below_which_half_of_lambda_lies_meV": 15, "highest_phonon_energy_meV": 72}, "ground_state": {"method": "r²SCAN", "program": "dft", "energy_above_hull_meV_per_atom": 0, "magnetic_order": "none"}, "notes_on_the_results": {"notes": ["The anisotropic transition temperature is from equations that let the gap vary over the Fermi surface, and follow the density of states away from the Fermi level. At a quarter of that temperature, the middle 90% of the states at the Fermi level have gaps of 0.19 to 1.28 meV, a spread of 122% of their mean.", "With an eighth of the points on the mesh for the Fermi surface, λ comes out 1% lower, and the transition 0.2 K lower. The full mesh's density of states is within 3% of the converged one. The phonons' own mesh wasn't refined."]}, "run_times": {"this_property": ["r²SCAN single point, 2 runs (5 atoms): 5 s (256 k-points) and 10 s (1,458 k-points) on 4 vCPUs (Intel Xeon).", "r²SCAN relaxation (5 atoms, 686 k-points, 4 steps): 8 s on 4 vCPUs (Intel Xeon).", "r²SCAN DFPT electron–phonon coupling with its ground state, Boltzmann resistivity and Eliashberg equations (5 atoms, 864 k-points, 32-point q-mesh, 16,384-point fine k- and q-mesh): 18 min on 16 vCPUs (Intel Xeon).", "Together these used 4.9 vCPU-hours."]}}